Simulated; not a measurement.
{"formula": "Ba3V4S13", "space_group": "C2/c", "property": "band gap", "method": {"name": "HSE06, without phonons or spin–orbit coupling, but for the values that name the coupling", "program": "dft", "known_error": "We have no test on such crystals, and in our tests on other compounds of early transition metals HSE06 was usually wider than the measured gap, mostly an edge of absorption, by 0.4 to 1.0 eV."}, "notes": ["Coordinates of k are in the reciprocal axes of the conventional cell."], "structure": {"cell": {"a": 18.999, "b": 10.754, "c": 11.48, "beta": 115.98}, "sites": [["Ba", "4e", 0, 0.0635, 0.25], ["Ba", "8f", 0.2214, 0.121, 0.6997], ["V", "8f", 0.0922, 0.1886, 0.0247], ["V", "8f", 0.1085, 0.4955, 0.3742], ["S", "4e", 0, 0.39, 0.25], ["S", "8f", 0.0283, 0.1483, 0.5547], ["S", "8f", 0.1023, 0.3945, 0.0309], ["S", "8f", 0.1506, 0.1432, 0.2256], ["S", "8f", 0.1506, 0.0893, 0.9334], ["S", "8f", 0.1519, 0.4016, 0.767], ["S", "8f", 0.1847, 0.3519, 0.4726]], "relaxed_in": "r²SCAN+rVV10", "starting_structure": "a calculated one from the Open Quantum Materials Database"}, "values": {"band_gap_eV": 1.9, "gap_type": "indirect", "valence_top_at": "Γ", "conduction_bottom_at": "zone-boundary point k = (1, 0, 0)", "least_direct_gap_eV": 1.94, "least_direct_gap_at": "Γ", "band_gap_with_spin_orbit_eV": 1.9}, "ground_state": {"method": "r²SCAN+rVV10", "program": "dft", "energy_above_hull_meV_per_atom": 110, "band_gap_eV": 1.25, "magnetic_order": "none"}, "notes_on_the_results": {"notes": ["Spin–orbit coupling doesn't change the gap in r²SCAN on this structure, and so is taken not to change HSE06's."]}, "run_times": {"this_property": ["HSE06 single point with band energies (40 atoms, 9 k-points, bands at 5 k-points): 1.8 min on 32 vCPUs (Intel Xeon).", "r²SCAN single point, 2 runs (40 atoms): 13 s (12 k-points) and 24 s (48 k-points) on 16 vCPUs (Intel Xeon).", "r²SCAN single point with band energies, 2 runs (40 atoms, 12 k-points): 14 s (bands at 10 k-points) and 26 s (bands at 32 k-points) on 16 vCPUs (Intel Xeon).", "r²SCAN+SOC single point with band energies (40 atoms, 12 k-points, with a search for the band edges over many further k-points): 1.9 min on 16 vCPUs (Intel Xeon).", "Together these used 1.8 vCPU-hours.", "Of these, the runs added for a study of the band edges with spin–orbit coupling (methods run: r²SCAN, r²SCAN+SOC) used 51 vCPU-minutes.", "A calculation may also rest on runs that weren't added for it."]}}